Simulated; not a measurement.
{"formula": "LiCd3", "space_group": "P6_3/mmc", "property": "relaxed structure and formation energy", "method": {"name": "r²SCAN", "program": "dft", "known_error": "On alloys and other crystals with few anions or none in our tests, it missed measured formation enthalpies by 0.05 eV per atom and volumes by 1.5% on average. Its competing phases and elements may have used any of our builds. Put on one zero, their energies agreed within 0.13 meV per atom in nine of ten, but about one magnetic run in fifty ended in another state."}, "notes": ["A learned potential took the relaxation's first steps, and DFT finished it. No distortion of lower symmetry was looked for, except any that an order of spins or orbitals brings, so the crystal may be unstable against one.", "The hull is built from a list of measured and predicted phases of these elements, in the same method. Most of those were relaxed by a learned potential and then loosely by DFT, which in a few left the potential's cell as it was.", "The states at the Fermi level are averaged over about 0.1 eV.", "The formation energy is relative to bcc Li and hcp Cd.", "The relaxed crystal is itself among the listed phases, one from the Materials Project."], "values": {"formation_energy_eV_per_atom": -0.188, "energy_above_hull_meV_per_atom": 0, "cohesive_energy_eV_per_atom": 1.38, "band_gap_eV": 0.0, "states_at_fermi_level_per_eV_per_atom": 0.27, "unenhanced_sommerfeld_coefficient_mJ_per_K2_per_mol_of_atoms": 0.64, "density_g_per_cm3": 7.3, "volume_Å3_per_atom": 19.58, "magnetic_order": "none", "dimensions_of_bonding": 3, "is_polar": false, "nearest_neighbours_Å": {"Li–Cd": 2.98}, "neighbours": {"Li": "12 Cd (6 at 2.98 and 6 at 3.06 Å) [anticuboctahedron]", "Cd": "4 Li (2 at 2.98 and 2 at 3.06 Å) and 8 Cd (6 at 3.01 and 2 at 3.11 Å) [anticuboctahedron]"}, "lowest_mixture_of_other_formulas": [{"formula": "LiCd2", "space_group": "Cmcm", "share_of_atoms": 0.5, "formation_energy_eV_per_atom": -0.218, "structure_is_by_analogy": true}, {"formula": "LiCd5", "space_group": "P-62m", "share_of_atoms": 0.5, "formation_energy_eV_per_atom": -0.124, "structure_is_by_analogy": true}], "energy_above_that_mixture_meV_per_atom": -17}, "structure": {"cell": {"a": 6.117, "c": 4.834}, "sites": [["Li", "2c", "1/3", "2/3", 0.25], ["Cd", "6h", 0.8305, 0.661, 0.25]], "relaxed_in": "r²SCAN", "before_relaxation": {"source": "a calculated one from the Materials Project", "space_group": "P6_3/mmc", "cell": {"a": 6.11, "c": 4.849}, "sites": [["Li", "2c", "1/3", "2/3", 0.25], ["Cd", "6h", 0.8301, 0.6602, 0.25]]}}, "notes_on_the_results": {"notes": ["Another structure of this formula, one from Alexandria in space group Pmmn, lies 2 meV per atom below the crystal, which counts as a tie, and has nearly the same volume.", "No lower state came from starting with parallel spins."]}, "run_times": {"relaxation_and_ground_state": ["The learned potential PET-MAD, first guess at the structure, which DFT may not use (8 atoms): 12 s on 4 vCPUs (AMD EPYC).", "r²SCAN single point, 5 runs (8 atoms): from 11 s to 14 s (both of those: 288 k-points, spin-polarised, light settings) on 4 vCPUs (Intel Xeon), summing to 63 s.", "r²SCAN relaxation, 2 runs (8 atoms, 4 steps): 17 s (288 k-points) and 20 s (640 k-points) on 4 vCPUs (Intel Xeon 6975P-C).", "r²SCAN single point with band energies (8 atoms, 392 k-points, bands at 148 k-points): 10 s on 4 vCPUs (AMD EPYC 9R45).", "Together these used 8.1 vCPU-minutes."]}}